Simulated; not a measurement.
{"material": "TiRu on InP(001)", "family": "metallic compounds on III–V and II–VI semiconductors", "design": {"semiconductor": "InP", "face": "(001)", "contact": "TiRu"}, "name": "TiRu on InP(001)", "semiconductor": "InP", "semiconductor_face": "(001)", "contact": "TiRu", "contact_structure": "relaxed from COD 1537946", "contact_space_group": "Pm-3m", "spin": "none, so any magnetic order is left out", "terminating_element": null, "segregated_element": null, "method": "Periodic cells of alternating semiconductor and contact, each with two interfaces and its own orientation of the contact, which takes the strain. The learned potential PET-MAD chose each cell's endings and arrangement. Our DFT code then relaxed all but the semiconductor's middle in r²SCAN (PAW, 480 eV). A barrier joins r²SCAN's Fermi level to the bulk's HSE06 band edges through the electrostatic potential in that middle, with spin–orbit coupling in the valence edge. It and the interface energy are means of the cell's two interfaces. The interface energy is against the bulk semiconductor and the strained contact, whose strain energy is the learned potential's, at the chemical potentials given, which are in the middle of any range that is left free, and against the pure element for any added atoms. That with no reservoir has each cell at the potentials that favour it least, of those that the two crystals allow. A relaxation has settled once its forces are under 0.12 eV/Å and the next step promises under 0.03 eV, or once they are under 0.35 eV/Å and two steps have gained under 0.03 eV.", "check_against_measurements": {"summary": "This method failed its comparison with measurements on such contacts. Against 47 published barriers of cleanly laid contacts on III–V crystals, nearly all pure metals and two on an antimony-covered face, it was 0.30 eV off (root mean square), and 0.19 eV too low on average. The difference between two contacts on one crystal was 0.22 eV off, which is worse than the 0.17 eV of predicting none, though the difference between two semiconductors under one metal did beat that. These compounds, the ordered alloys and interface energies are unchecked. So these values are this method's, and aren't known to be a real contact's.", "properties": {}}, "notes": ["with one cell, the barrier is that of the arrangement found, and another search could give a different one", "every interface is clean and at 0 K; the search lets the outer 3 to 4 Å of each crystal mix, which for a reactive metal can take up most or all of the contact, as that may be only 11 Å thick", "the search is short and can miss the lowest arrangement, and the barriers have no image lowering or band bending", "the k-mesh is shifted to leave out the zone's centre, so states at a band's very edge aren't sampled; a negative barrier means that the Fermi level lies in the band, and its size is rough", "VASP supplied the band edges' small steps from the k-mesh to the true extrema, and the spin–orbit shift"], "caution": "Some of these results are doubtful; see the notes after them.", "electron_barrier_eV": 0.29, "hole_barrier_eV": 1.04, "hse06_band_gap_eV": 1.34, "interface_energy_J_per_m2": 0.52, "interface_energy_with_no_reservoir_J_per_m2": 1.42, "values_are": "means over the cells", "cells_without_a_result": 0, "barrier_standard_error_eV": 0.14, "barrier_standard_error_is": "from the 0.14 eV by which such a contact's cells usually scatter", "chemical_potentials_against_the_elements_eV": {"In": -0.38, "P": -0.38, "Ti": -0.85, "Ru": -0.85}, "cells": [{"contact_face": "(100)", "contact_strains_percent": [1.5, 1.5], "area_angstrom2": 87.1, "formula": "In40P48Ru37Ti45", "electron_barrier_eV": 0.29, "hole_barrier_eV": 1.04, "interface_energy_J_per_m2": 0.52, "rough_electron_barriers_at_the_semiconductors_upper_and_lower_faces_from_the_field_in_its_middle_eV": [0.24, 0.34], "k_mesh": [4, 4, 1], "largest_force_eV_per_angstrom": 0.076, "relaxation_settled": true, "thickest_mixed_layer_angstrom": 0.7, "contact_atoms": 82, "contact_atoms_over_3.6_angstrom_from_the_semiconductors": 50, "structure_from_the_learned_potential": {"lattice_angstrom": [[4.174, 8.349, 0.0], [-8.349, 4.174, 0.0], [-1.897, -2.779, 38.923]], "species": ["Ti", "Ti", "Ti", "Ti", "Ti", "Ti", "Ti", "Ti", "Ti", "Ru", "Ru", "Ru", "Ru", "Ru", "Ru", "Ru", "Ru", "Ru", "Ti", "Ti", "Ti", "Ti", "Ti", "Ti", "Ti", "Ti", "Ti", "P", "P", "P", "P", "P", "P", "Ru", "In", "In", "In", "In", "In", "P", "P", "P", "P", "P", "In", "In", "In", "In", "In", "P", "P", "P", "P", "P", "In", "In", "In", "In", "In", "P", "P", "P", "P", "P", "In", "In", "In", "In", "In", "P", "P", "P", "P", "P", "In", "In", "In", "In", "In", "P", "P", "P", "P", "P", "In", "In", "In", "In", "In", "P", "P", "P", "P", "P", "In", "In", "In", "In", "In", "P", "P", "P", "P", "P", "In", "In", "In", "In", "In", "P", "P", "P", "P", "P", "P", "P", "Ti", "Ti", "Ti", "Ti", "Ti", "Ti", "Ti", "Ti", "Ti", "Ru", "Ru", "Ru", "Ru", "Ru", "Ru", "Ru", "Ru", "Ru", "Ti", "Ti", "Ti", "Ti", "Ti", "Ti", "Ti", "Ti", "Ti", "Ru", "Ru", "Ru", "Ru", "Ru", "Ru", "Ru", "Ru", "Ru", "Ti", "Ti", "Ti", "Ti", "Ti", "Ti", "Ti", "Ti", "Ti", "Ru", "Ru", "Ru", "Ru", "Ru", "Ru", "Ru", "Ru", "Ru"], "cartesian_positions_angstrom": [[-3.692, 4.883, -16.399], [-2.299, 7.668, -16.377], [-0.905, 3.489, -16.369], [-0.926, 10.445, -16.36], [-5.09, 9.068, -16.334], [-6.494, 6.275, -16.343], [1.877, 9.043, -16.318], [-3.704, 11.835, -16.312], [0.485, 6.266, -16.279], [-0.228, 1.394, -14.864], [-1.597, 5.595, -14.837], [1.179, 4.182, -14.82], [-3.008, 9.739, -14.826], [-4.384, 6.978, -14.824], [-3.004, 2.786, -14.822], [-5.765, 4.197, -14.82], [-0.23, 8.371, -14.796], [2.562, 6.958, -14.77], [-3.633, 4.931, -13.393], [-2.308, 7.625, -13.333], [-0.966, 3.528, -13.299], [-1.002, 10.504, -13.293], [-5.04, 9.01, -13.214], [-6.441, 6.194, -13.177], [1.797, 9.073, -13.127], [-3.558, 11.815, -13.132], [0.382, 6.275, -12.91], [-0.237, 1.409, -12.381], [1.143, 4.119, -12.338], [2.666, 6.945, -12.282], [-0.377, 8.463, -12.236], [-3.132, 2.963, -12.146], [-4.28, 6.904, -12.137], [-5.475, 4.238, -11.823], [-2.322, 10.254, -10.655], [-1.666, 6.172, -10.574], [-6.889, 6.208, -10.137], [1.352, 6.213, -10.082], [-1.547, 2.104, -10.028], [-6.172, 3.998, -9.027], [-2.107, 8.279, -9.007], [-2.052, 4.279, -8.818], [-6.284, 8.313, -8.784], [2.048, 8.316, -8.781], [-0.088, 8.43, -7.384], [-4.182, 4.2, -7.426], [-4.136, 8.314, -7.427], [0.053, -0.083, -7.429], [-0.003, 4.196, -7.264], [-4.183, 2.138, -5.906], [-4.176, 6.258, -5.917], [-4.156, 10.388, -5.922], [0.007, 2.028, -5.926], [-0.007, 6.327, -5.893], [2.087, 6.262, -4.428], [-2.087, 2.087, -4.428], [-2.087, 6.262, -4.428], [-2.087, 10.436, -4.428], [-6.262, 6.262, -4.428], [2.087, 8.349, -2.952], [-2.087, 4.174, -2.952], [-2.087, 8.349, -2.952], [-6.262, 4.174, -2.952], [2.087, 4.174, -2.952], [-4.174, 8.349, -1.476], [0.0, 0.0, -1.476], [0.0, 4.174, -1.476], [0.0, 8.349, -1.476], [-4.174, 4.174, -1.476], [-4.174, 10.436, 0.0], [0.0, 2.087, 0.0], [0.0, 6.262, 0.0], [-4.174, 2.087, 0.0], [-4.174, 6.262, 0.0], [-2.087, 6.262, 1.476], [-2.087, 10.436, 1.476], [-6.262, 6.262, 1.476], [2.087, 6.262, 1.476], [-2.087, 2.087, 1.476], [-2.087, 8.349, 2.952], [-6.262, 4.174, 2.952], [2.087, 4.174, 2.952], [2.087, 8.349, 2.952], [-2.087, 4.174, 2.952], [0.0, 4.174, 4.428], [0.0, 8.349, 4.428], [-4.174, 4.174, 4.428], [-4.174, 8.349, 4.428], [0.0, 0.0, 4.428], [-0.001, 6.261, 5.882], [-4.161, 2.088, 5.911], [-4.163, 6.268, 5.945], [-4.187, 10.428, 5.943], [-0.014, 2.086, 5.911], [-6.286, 6.274, 7.378], [2.039, 6.298, 7.383], [-2.088, 2.093, 7.404], [-2.041, 6.227, 7.386], [-2.066, 10.428, 7.375], [1.967, 8.361, 8.886], [-6.268, 4.174, 8.853], [-1.973, 4.166, 8.897], [-1.971, 8.323, 8.897], [1.965, 4.205, 8.901], [-4.177, 8.349, 10.142], [-4.236, 12.235, 10.285], [-4.13, 4.482, 10.284], [-0.011, 8.484, 10.668], [0.001, 4.057, 10.686], [-3.428, 9.71, 12.303], [1.943, 6.844, 12.314], [-1.988, 5.694, 12.314], [-4.961, 7.01, 12.313], [-0.74, 1.443, 12.384], [-3.483, 2.748, 12.386], [-6.285, 4.188, 12.505], [-4.241, 11.813, 13.14], [-4.153, 4.904, 13.14], [1.294, 8.993, 13.267], [-1.344, 3.543, 13.275], [-1.402, 10.415, 13.379], [-6.995, 6.309, 13.376], [-2.79, 7.668, 13.408], [-5.598, 9.05, 13.416], [-0.019, 6.264, 13.478], [-0.735, 1.39, 14.928], [-3.486, 2.805, 14.929], [2.062, 6.954, 14.933], [-2.106, 5.588, 14.933], [-3.512, 9.737, 14.945], [-0.721, 8.35, 14.949], [-4.88, 6.982, 14.946], [0.674, 4.192, 14.953], [-6.286, 4.186, 14.972], [-4.192, 11.848, 16.428], [-4.208, 4.873, 16.426], [1.362, 9.064, 16.435], [-1.412, 3.48, 16.442], [-1.41, 10.452, 16.467], [-6.991, 6.267, 16.47], [-2.802, 7.669, 16.486], [-5.597, 9.051, 16.489], [-0.024, 6.272, 16.503], [0.67, 4.182, 18.009], [-4.895, 6.965, 17.987], [-2.113, 5.573, 17.988], [-0.72, 1.401, 17.983], [-6.287, 4.186, 17.996], [-3.502, 2.796, 17.977], [2.064, 6.969, 17.982], [-3.504, 9.753, 17.988], [-0.72, 8.359, 18.003], [-6.985, 6.274, 19.525], [-4.2, 4.881, 19.505], [-1.417, 3.489, 19.528], [-4.202, 11.841, 19.513], [-1.417, 10.449, 19.51], [1.367, 9.057, 19.507], [-5.594, 9.057, 19.532], [-2.81, 7.663, 19.523], [-0.025, 6.271, 19.536], [0.667, 4.186, 21.075], [-4.897, 6.969, 21.045], [-2.111, 5.575, 21.064], [-0.722, 1.405, 21.049], [-6.289, 4.189, 21.053], [-3.501, 2.795, 21.036], [2.06, 6.968, 21.036], [-3.507, 9.753, 21.049], [-0.72, 8.357, 21.061]]}, "structure_relaxed_in_r2scan": {"lattice_angstrom": [[4.174, 8.349, 0.0], [-8.349, 4.174, 0.0], [-1.814, -2.663, 38.772]], "species": ["Ti", "Ti", "Ti", "Ti", "Ti", "Ti", "Ti", "Ti", "Ti", "Ru", "Ru", "Ru", "Ru", "Ru", "Ru", "Ru", "Ru", "Ru", "Ti", "Ti", "Ti", "Ti", "Ti", "Ti", "Ti", "Ti", "Ti", "P", "P", "P", "P", "P", "P", "Ru", "In", "In", "In", "In", "In", "P", "P", "P", "P", "P", "In", "In", "In", "In", "In", "P", "P", "P", "P", "P", "In", "In", "In", "In", "In", "P", "P", "P", "P", "P", "In", "In", "In", "In", "In", "P", "P", "P", "P", "P", "In", "In", "In", "In", "In", "P", "P", "P", "P", "P", "In", "In", "In", "In", "In", "P", "P", "P", "P", "P", "In", "In", "In", "In", "In", "P", "P", "P", "P", "P", "In", "In", "In", "In", "In", "P", "P", "P", "P", "P", "P", "P", "Ti", "Ti", "Ti", "Ti", "Ti", "Ti", "Ti", "Ti", "Ti", "Ru", "Ru", "Ru", "Ru", "Ru", "Ru", "Ru", "Ru", "Ru", "Ti", "Ti", "Ti", "Ti", "Ti", "Ti", "Ti", "Ti", "Ti", "Ru", "Ru", "Ru", "Ru", "Ru", "Ru", "Ru", "Ru", "Ru", "Ti", "Ti", "Ti", "Ti", "Ti", "Ti", "Ti", "Ti", "Ti", "Ru", "Ru", "Ru", "Ru", "Ru", "Ru", "Ru", "Ru", "Ru"], "cartesian_positions_angstrom": [[-3.78, 4.77, -16.379], [-2.379, 7.556, -16.347], [-0.987, 3.366, -16.337], [-1.0, 10.322, -16.335], [-5.181, 8.94, -16.308], [-6.577, 6.156, -16.31], [1.781, 8.912, -16.277], [-3.784, 11.713, -16.314], [0.402, 6.151, -16.244], [-0.316, 1.261, -14.881], [-1.671, 5.47, -14.823], [1.086, 4.047, -14.81], [-3.082, 9.631, -14.802], [-4.465, 6.848, -14.829], [-3.098, 2.672, -14.806], [-5.84, 4.076, -14.818], [-0.319, 8.251, -14.787], [2.486, 6.819, -14.783], [-3.688, 4.804, -13.451], [-2.396, 7.499, -13.33], [-1.075, 3.39, -13.278], [-1.065, 10.39, -13.309], [-5.147, 8.848, -13.249], [-6.534, 6.094, -13.21], [1.724, 8.949, -13.177], [-3.658, 11.703, -13.248], [0.339, 6.173, -12.93], [-0.312, 1.261, -12.436], [1.039, 4.005, -12.305], [2.639, 6.803, -12.282], [-0.428, 8.352, -12.242], [-3.25, 2.914, -12.027], [-4.374, 6.72, -12.101], [-5.457, 4.228, -11.723], [-2.21, 10.27, -10.578], [-1.692, 6.135, -10.607], [-6.943, 6.232, -10.129], [1.311, 6.222, -10.07], [-1.512, 2.15, -10.0], [-6.142, 4.042, -8.995], [-2.111, 8.259, -9.019], [-2.055, 4.318, -8.782], [-6.252, 8.332, -8.795], [2.029, 8.336, -8.803], [-0.083, 8.442, -7.389], [-4.172, 4.221, -7.391], [-4.12, 8.339, -7.416], [0.044, -0.067, -7.455], [0.024, 4.214, -7.277], [-4.183, 2.142, -5.893], [-4.176, 6.286, -5.896], [-4.152, 10.416, -5.917], [0.008, 2.04, -5.926], [-0.006, 6.34, -5.884], [2.087, 6.262, -4.428], [-2.087, 2.087, -4.428], [-2.087, 6.262, -4.428], [-2.087, 10.436, -4.428], [-6.262, 6.262, -4.428], [2.087, 8.349, -2.952], [-2.087, 4.174, -2.952], [-2.087, 8.349, -2.952], [-6.262, 4.174, -2.952], [2.087, 4.174, -2.952], [-4.174, 8.349, -1.476], [0.0, 0.0, -1.476], [0.0, 4.174, -1.476], [0.0, 8.349, -1.476], [-4.174, 4.174, -1.476], [-4.174, 10.436, 0.0], [0.0, 2.087, 0.0], [0.0, 6.262, 0.0], [-4.174, 2.087, 0.0], [-4.174, 6.262, 0.0], [-2.087, 6.262, 1.476], [-2.087, 10.436, 1.476], [-6.262, 6.262, 1.476], [2.087, 6.262, 1.476], [-2.087, 2.087, 1.476], [-2.087, 8.349, 2.952], [-6.262, 4.174, 2.952], [2.087, 4.174, 2.952], [2.087, 8.349, 2.952], [-2.087, 4.174, 2.952], [0.0, 4.174, 4.428], [0.0, 8.349, 4.428], [-4.174, 4.174, 4.428], [-4.174, 8.349, 4.428], [0.0, 0.0, 4.428], [-0.004, 6.261, 5.873], [-4.166, 2.086, 5.902], [-4.163, 6.27, 5.935], [-4.187, 10.426, 5.932], [-0.01, 2.089, 5.901], [-6.285, 6.276, 7.382], [2.035, 6.305, 7.383], [-2.087, 2.091, 7.397], [-2.038, 6.209, 7.391], [-2.068, 10.418, 7.381], [1.957, 8.368, 8.873], [-6.268, 4.172, 8.841], [-1.96, 4.151, 8.894], [-1.96, 8.301, 8.91], [1.954, 4.219, 8.911], [-4.177, 8.345, 10.114], [-4.247, 12.199, 10.257], [-4.12, 4.509, 10.26], [0.001, 8.52, 10.674], [0.006, 4.032, 10.701], [-3.401, 9.697, 12.245], [1.963, 6.837, 12.254], [-2.012, 5.7, 12.259], [-4.996, 7.018, 12.248], [-0.728, 1.459, 12.303], [-3.5, 2.731, 12.32], [-6.286, 4.183, 12.483], [-4.238, 11.805, 13.088], [-4.161, 4.912, 13.092], [1.344, 9.004, 13.298], [-1.397, 3.533, 13.308], [-1.399, 10.423, 13.382], [-7.0, 6.29, 13.38], [-2.799, 7.657, 13.427], [-5.598, 9.057, 13.43], [-0.023, 6.266, 13.458], [-0.733, 1.391, 14.892], [-3.487, 2.805, 14.9], [2.045, 6.943, 14.891], [-2.092, 5.595, 14.896], [-3.504, 9.723, 14.904], [-0.707, 8.351, 14.907], [-4.893, 6.99, 14.904], [0.661, 4.187, 14.91], [-6.286, 4.182, 14.939], [-4.201, 11.836, 16.315], [-4.202, 4.88, 16.317], [1.378, 9.058, 16.372], [-1.431, 3.482, 16.383], [-1.412, 10.46, 16.41], [-6.991, 6.257, 16.414], [-2.806, 7.659, 16.434], [-5.596, 9.056, 16.436], [-0.026, 6.271, 16.46], [0.667, 4.18, 17.932], [-4.897, 6.962, 17.909], [-2.117, 5.569, 17.916], [-0.723, 1.397, 17.906], [-6.29, 4.184, 17.918], [-3.504, 2.795, 17.904], [2.063, 6.969, 17.906], [-3.506, 9.755, 17.908], [-0.721, 8.357, 17.928], [-6.984, 6.262, 19.432], [-4.199, 4.874, 19.398], [-1.415, 3.484, 19.438], [-4.2, 11.839, 19.407], [-1.416, 10.451, 19.414], [1.372, 9.052, 19.412], [-5.592, 9.055, 19.437], [-2.809, 7.657, 19.432], [-0.025, 6.268, 19.459], [0.663, 4.181, 20.963], [-4.901, 6.963, 20.937], [-2.114, 5.57, 20.952], [-0.722, 1.401, 20.943], [-6.292, 4.189, 20.94], [-3.497, 2.794, 20.931], [2.062, 6.966, 20.925], [-3.512, 9.749, 20.934], [-0.719, 8.351, 20.956]]}}], "notes_on_the_results": {"notes": ["in cell 1 the two interfaces together are rich in the semiconductor's anions, as the search could choose among a face's endings and add atoms; a real contact with fewer to draw on could have another barrier", "the search could add or remove atoms at the chemical potentials given, as if from a reservoir, and the interface energy includes what that gained; had the two crystals been their only source, with pure elements left over, the same cells would give 1.42 J/m², or less if those elements reacted in turn"]}, "run_times": ["structure search with the learned potential PET-MAD, 5 runs (103 to 196 atoms): 505 to 1,609 s each on 16 vCPUs (AMD EPYC, Intel Xeon).", "r²SCAN relaxation in our DFT code (170 atoms): 606 s on 16 vCPUs (Intel Xeon).", "r²SCAN single point in our DFT code (170 atoms): 368 s on 60 vCPUs (AMD EPYC)."]}